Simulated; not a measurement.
{"formula": "Sr2CoRhIn4", "space_group": "Amm2", "property": "magnetic moments under pressure", "method": {"name": "r²SCAN, from cells of slightly less and more volume with the shape and atoms relaxed, at 0 K", "program": "dft", "known_error": "In our tests of r²SCAN on three strongly magnetic metals, the net moment's fall with pressure was within 12% of the measured one in two of them, but three times too small in YFe₂, and in 29 crystals whose d ln m/d ln V was 1 or more, another meta-GGA found no magnetic order in half, and typically differed by a factor of two in the rest."}, "notes": ["The remaining notes are on the crystal's structure and ground state.", "r²SCAN puts the magnetic metals Cr, Fe and Co too low in energy beside many of their compounds, so one that has been made can seem unstable, most of all where that element is among its competing phases.", "r²SCAN can give a metal moments that are too large, or that the real one lacks, and can choose the wrong order."], "values": {"log_moment_slope_with_log_volume": 0.65, "hydrostatic_bulk_modulus_GPa": 45.3}, "structure": {"cell": {"a": 7.91, "b": 4.373, "c": 11.272}, "sites": [["Sr", "2a", 0, 0, 0], ["Sr", "2b", 0.5, 0, 0.113], ["Co", "2a", 0, 0, 0.2785], ["Rh", "2b", 0.5, 0, 0.8382], ["In", "4c", 0.1941, 0, 0.7157], ["In", "4c", 0.305, 0, 0.3968]], "relaxed_in": "r²SCAN", "starting_structure": "a calculated one from the Open Quantum Materials Database"}, "ground_state": {"method": "r²SCAN", "program": "dft", "energy_above_hull_meV_per_atom": 130, "magnetic_order": "ferromagnetic"}, "notes_on_the_results": {"notes": ["With 2% less and more volume (steps of 0.02 in ln V), and the shape and atoms relaxed, in the same magnetic order, the pressure changes by +0.94 and −0.87 GPa, which is a bulk modulus of 45.3 GPa. Each 1% of volume changes a by 0.26%, b by 0.13% and c by 0.62%.", "The integral of the spin density's size, which is 0.29 μB per atom, changes by −1.40% when squeezed and by +1.19% when stretched, so d ln m/d ln V is 0.65. The net moment changes by −0.036 and +0.036 μB per formula unit."]}, "run_times": {"this_property": ["r²SCAN relaxation in a fixed cell, 6 runs (8 atoms, 540 k-points, spin-polarised): from 22 s (2 steps) to 1.7 min (4 steps) on 16 vCPUs, summing to 5.8 min."]}}